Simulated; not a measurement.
{"formula": "BaZn(CO3)F2", "space_group": "P6_3/m", "property": "point defect", "of": {"defect": "F vacancy"}, "method": {"name": "r²SCAN supercell at one k-point, searched from several starting structures in PBEsol, corrected for its size, and set against HSE06's band edges", "program": "VASP 6.6.1, with our DFT code for the band edges and the permittivity, and pydefect 0.10.1 for the correction", "known_error": "Seven anion vacancies' levels were 0.6 eV from measured ones on average; formation energies were 0.5 eV off for Schottky and Frenkel pairs, nearly all in halides, and a like calculation of neutral oxygen vacancies was 0.8 eV off."}, "notes": ["Charges from +1 to −1 were calculated, in a supercell of 64 atoms whose images lie 9.7 Å apart. There, at one mean-value k-point, away from Γ, VASP relaxed six defect structures with PBEsol, and then, with r²SCAN, the best at each charge that the defect held. A relaxation stops, often at its first step in the second functional, once it is predicted to gain under 4 meV more in the first or 8 meV in the second, and that gain is counted. One that runs out of steps may have up to 50 meV left. The size correction (after Kumagai and Oba) uses a static permittivity of 7.8 to 11.6 by axis.", "The remaining notes are on the crystal's structure and ground state.", "The gap in r²SCAN is typically 20 to 30% too narrow, by our tests."], "caution": "Some of these results are doubtful; see the notes after them.", "structure": {"cell": {"a": 4.853, "c": 9.812}, "sites": [["Ba", "2b", 0, 0, 0], ["Zn", "2c", "1/3", "2/3", 0.25], ["C", "2d", "2/3", "1/3", 0.25], ["O", "6h", 0.3777, 0.1036, 0.25], ["F", "4f", "1/3", "2/3", 0.0456]], "relaxed_in": "r²SCAN", "starting_structure": "a measured one from the Crystallography Open Database"}, "values": {"host_band_gap_eV": 7.14, "stable_charges": [1, -1], "further_charges_may_be_stable": true, "transition_levels": [{"charges": "+1/-1", "above_valence_band_eV": 5.1, "below_conduction_band_eV": 2.05}], "formation_energy_with_fermi_level_at_valence_band_top_eV": {"+1": -2.84, "0": 2.29, "-1": 7.36}, "formation_energy_with_fermi_level_in_mid_gap_eV": 0.73, "growth_for_these_energies": {"favours_the_defect": "most", "chemical_potentials_from_elements_at_0_K_eV": {"F": -3.72}, "in_equilibrium_with": ["elemental C", "solid BaF₂ from the Materials Project", "solid ZnO from the Materials Project", "solid BaCO₃ from the Materials Project"]}, "opposite_growth": {"chemical_potentials_from_elements_at_0_K_eV": {"F": -2.53}, "in_equilibrium_with": ["O₂ gas at 1000 K and 1 bar", "solid BaF₂ from the Materials Project", "solid CO₂ from the Materials Project", "solid Ba₆Zn₇F₂₆ from the Materials Project"], "adds_to_formation_energy_eV": 1.19}, "capture_of_a_carrier": {"charge_before": -1, "captures": "hole", "zero_phonon_line_eV": 5.07, "relaxation_energy_eV": 1.84, "mean_phonon_energy_meV": 46, "huang_rhys_factor": 39.7, "classical_barrier_to_nonradiative_capture_eV": 1.42, "emission_peak_if_radiative_eV": 3.23, "emission_width_at_300_K_eV": 0.81}}, "ground_state": {"method": "r²SCAN", "program": "our DFT code", "energy_above_hull_meV_per_atom": 0, "magnetic_order": "none"}, "notes_on_the_results": {"notes": ["Aligned by the mean electrostatic potential, HSE06's valence-band top lies 0.99 eV below r²SCAN's, and its conduction-band bottom 0.40 eV above r²SCAN's, whose gap is 5.76 eV with the supercell's settings. Unless it is said below, a deep level stays put while those edges move, so its depth changes by that edge's shift.", "The level (+1/−1) takes more than one electron at once, but there the charge 0 lies 0.03 eV higher, so near that a negative U isn't shown.", "At a charge of +1, its nearest Zn (at first 2.01 Å away) moves about 0.2 Å outwards. At a charge of −1, one Zn atom nearby moves 1.0 Å towards the site, and then has 3 O at 2.30 Å.", "At a charge of −1 the defect can capture a hole from the valence-band top, which frees 5.07 eV. The atoms then move, by 6.6 amu^½ Å in mass-weighted distance, and give 1.84 eV to phonons, so the emission peaks at 3.23 eV. Of that relaxation, 0.54 eV is the correction for the cell's size, mostly for the ions' polarisation beyond it. The motion and its forces are only those within the cell. By the forces that set off that motion, the phonons' mean energy is 46 meV, and so the Huang–Rhys factor is 40. That makes the band 0.69 eV wide at half its height in the cold, and 0.81 eV at 300 K. The two states' parabolas cross 1.4 eV up, which is the classical barrier to capture without light. Any error in HSE06's gap passes into these energies. This capture is at the level (0/−1), 5.07 eV above the valence-band top and 2.07 eV below the conduction-band bottom. That isn't among the levels above, since the state at a charge of 0 misses being stable by 0.03 eV where it comes nearest. In that state, with one unpaired electron and 49% of the atoms' spin on one Zn, its nearest Zn (at first 2.01 Å away) moves about 0.25 Å inwards. Stiff modes rule the phonons' mean energy, so the Huang–Rhys factor is a lower bound. The hole is taken from its band's edge, though by this method it first traps itself in this crystal, by 1.04 eV, which would lower the zero-phonon line by as much. In our tests in GaN, this method's emission peaks were 0.15 to 0.9 eV too low.", "With the Fermi level at the conduction-band bottom, O on F's site and a distant vacancy of O together cost 1.4 eV less, so there this vacancy may turn into such a pair.", "F₂ and O₂ are taken as no richer than at 1000 K and 1 bar, and all else is at 0 K. With the Fermi level less than 2.84 eV above the valence-band top its energy is below zero, so it would form until it had pushed the Fermi level back.", "Only the nearest neighbours are listed, so longer bonds may be left out. HSE06 often makes so wide a gap too narrow, by a few tenths of an eV or, in the widest, by over 2 eV, so levels may lie further from one edge or both than is given, and one just inside the true gap may be missed. The edges' error also passes into the formation energies of charged states, and of those with a shallow or localised carrier."]}, "run_times": {"this_property": ["Our DFT code, r²SCAN single point (16 atoms, 75 k-points): 8 s on 4 vCPUs (AMD EPYC).", "Our DFT code, HSE06 single point with band energies (16 atoms, 32 k-points, bands at 1 k-point): 26 s on 16 vCPUs (AMD EPYC).", "Our DFT code, r²SCAN single point with band energies (16 atoms, 108 k-points, bands at 4 k-points): 12 s on 4 vCPUs (AMD EPYC).", "Our DFT code, r²SCAN DFPT Γ-point phonons, permittivity and Born charges with their ground state (16 atoms, 75 k-points, further k-points of its own for the field's response): 21 s on 16 vCPUs (AMD EPYC).", "pydefect, finite-size charge corrections, 6 runs: 2 to 4 s each on 4 vCPUs, summing to 18 s.", "Its runs, timed or not, include those on the perfect crystal, and any on an element, but not those behind its hull of competing phases."]}}